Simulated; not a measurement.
{"formula": "RbPdNp2Se4", "space_group": "Cmcm", "property": "magnetic ground state among collinear orders", "method": {"name": "r²SCAN+rVV10", "program": "dft", "known_error": "On compounds of Ce, Yb and the actinides in our tests, it told rightly whether a magnet has a net moment or is an antiferromagnet in 29 of 41, and gave moments to 30 of 43 that have no magnetic order."}, "notes": ["The moments are spins alone, and a site's is that within a sphere whose radius is about 0.4 of its atom's shortest bond.", "A label such as Se1 counts that element's sites, in the structure's order.", "The values with spin–orbit coupling rest on a further run, with no atom moved and the spins started along c. All the others leave it out. A small change in an actinide's spin doesn't show that the coupling matters little.", "The polarisation is averaged over about 0.1 eV.", "A partly filled 5f shell has several states in r²SCAN, and a calculation can end in one that is up to 0.1 eV per atom above the lowest, with another gap and another ranking of the magnetic orders. In our tests, r²SCAN's volumes for metals with moments on uranium, plutonium or americium ran from 6% too small to 15% too large.", "The moments on neptunium are the spins alone, without the orbital moment, which opposes the spin and is usually as large or larger. The real moments on neptunium, and their order, may be quite different, and in many such metals they vanish.", "r²SCAN+rVV10 can give a metal moments that are too large, or that the real one lacks, and can choose the wrong order."], "caution": "Some of these results are doubtful; see the notes after them.", "values": {"magnetic_order": "ferromagnetic", "kind_of_order_is_decided_in_this_method": true, "net_moment_μB_per_formula_unit": 7.17, "magnetisation_T": 0.38, "site_moments_μB": {"Pd": -0.17, "Np": 3.54, "Se1": -0.07, "Se2": -0.1, "Se3": -0.08}, "spin_polarisation_at_fermi_level_percent": 54, "with_spin_orbit": {"sizes_of_spin_moments_μB": {"Pd": 0.16, "Np": 3.37}, "net_spin_moment_μB_per_formula_unit": 6.87}, "without_it_on_the_same_k_points": {"sizes_of_spin_moments_μB": {"Pd": 0.17, "Np": 3.54}, "net_spin_moment_μB_per_formula_unit": 7.15}, "list_of_orders": [{"order": "parallel spins", "energy_meV_per_magnetic_atom": 0}, {"order": "spins opposed in none of the Np–Np pairs at 4.20 Å, none at 4.29 Å, all at 5.30 Å and none at 6.01 Å", "energy_meV_per_magnetic_atom": 6.1}, {"order": "spins opposed in none of the Np–Np pairs at 4.20 Å, all at 4.29 Å, none at 5.30 Å and all at 6.01 Å", "energy_meV_per_magnetic_atom": 10.9}, {"order": "spins opposed in all of the Np–Np pairs at 4.20 Å, none at 4.29 Å, none at 5.30 Å and all at 6.01 Å", "energy_meV_per_magnetic_atom": 15.4}]}, "structure": {"cell": {"a": 4.2, "b": 14.344, "c": 14.441}, "sites": [["Rb", "4c", 0, 0.1133, 0.25], ["Pd", "4c", 0, 0.8414, 0.25], ["Np", "8f", 0, 0.3661, 0.0664], ["Se", "4a", 0, 0, 0], ["Se", "4c", 0, 0.4374, 0.25], ["Se", "8f", 0, 0.2656, 0.6074]], "relaxed_in": "r²SCAN+rVV10", "starting_structure": "a calculated one from the Alexandria database"}, "ground_state": {"method": "r²SCAN+rVV10", "program": "dft", "energy_above_hull_meV_per_atom": 11}, "notes_on_the_results": {"notes": ["By their coarse meshes of k-points, the list's energies can be several meV off.", "The pairs that Se bridges at over 140° are Np–Se–Pd at 5.45 Å (173°), all opposed; and Np–Se–Np at 6.01 Å (180°), all parallel.", "This is the lowest state found from 13 collinear starts. The list's distances and energies, per Np, are from rougher runs with fewer k-points, on the structure relaxed from parallel spins. With the two compared states relaxed and with the full k-points, the best other state lies 8.7 meV per Np higher. The list leaves out further states, from +15.8 up.", "It isn't a half-metal: the minority spin has a gap of 0.92 eV, but the Fermi level lies 0.14 eV below it. DFT can miss strong correlation in the 5f bands of neptunium, so the real states at the Fermi level may be quite different."]}}